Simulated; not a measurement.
{"formula": "Ta4Nb2Ge3C3", "space_group": "C2/c", "property": "plasma frequency and Fermi velocity", "method": {"name": "r²SCAN", "program": "The DFT code and BoltzTraP2 26.3.1", "known_error": "In our tests on 28 metals, its plasma frequencies missed the measured ones by 13% in the median and were mostly too high, most of all in the magnets Fe and FeSn, at 1.7 and 2.6 times the measured."}, "notes": ["BoltzTraP2 interpolated the bands from 10455 irreducible k-points. The sums over the Fermi surface are at 300 K, without spin–orbit coupling. The plasma frequency is Drude's, unscreened. All electrons are taken to have one mean free path λ, which isn't calculated. Correlations that make electrons heavier are left out."], "structure": {"cell": {"a": 9.774, "b": 5.642, "c": 12.796, "beta": 104.75}, "sites": [["Ta", "8f", 0.1143, 0.0857, 0.0929], ["Ta", "8f", 0.2202, 0.0823, 0.4071], ["Nb", "8f", 0.0507, 0.4177, 0.9056], ["Ge", "4e", 0, 0.9185, 0.25], ["Ge", "8f", 0.1677, 0.4157, 0.2504], ["C", "4c", 0.25, 0.25, 0], ["C", "8f", 0.0848, 0.2457, 0.5]], "relaxed_in": "r²SCAN", "starting_structure": "a calculated one from the Open Quantum Materials Database"}, "values": {"plasma_frequency_eV": 4.45, "rms_fermi_velocity_1e5_m_per_s": 5.93, "resistivity_times_mean_free_path_1e-16_ohm_m2": 15.7, "lowest_plasma_frequency_eV": 4.36, "highest_plasma_frequency_eV": 4.61, "resistivity_times_mean_free_path_along_best_axis_1e-16_ohm_m2": 14.7, "resistivity_times_mean_free_path_along_worst_axis_1e-16_ohm_m2": 16.3}, "ground_state": {"method": "r²SCAN", "program": "dft", "energy_above_hull_meV_per_atom": 22, "magnetic_order": "none"}, "notes_on_the_results": {"notes": ["The plasma frequency is 4.61 eV at 2° from the normal to the ab plane, 4.38 at 2° from a and 4.36 along b, with a root mean square of 4.45. On their own k-mesh, these sums have 0.31 states per eV and atom at the Fermi level.", "The resistivity times λ is 14.7 × 10⁻¹⁶ Ω m² at 3° from the normal to the ab plane, 16.2 at 3° from a and 16.3 along b, with a harmonic mean of 15.7."]}, "run_times": {"this_property": ["r²SCAN single point with band energies, 25 runs (24 atoms, 144 k-points): from 15 s (bands at 70 k-points) to 4.3 min (bands at 909 k-points) on 16 vCPUs, summing to 44 min.", "BoltzTraP2, band interpolation and Boltzmann transport, 4 runs (24 atoms): from 4 s (11 bands, 70 irreducible k-points) to 9 s (13 bands, 1,248 irreducible k-points) on 4 vCPUs (AMD EPYC), summing to 23 s.", "BoltzTraP2, band interpolation and Boltzmann transport, 2 runs (24 atoms, 13 bands): 35 s (3,634 irreducible k-points) and 5.0 min (10,455 irreducible k-points) on 32 vCPUs (Intel Xeon).", "Together these used 15 vCPU-hours."]}}